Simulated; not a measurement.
{"formula": "BaMnAsF", "space_group": "P4/nmm", "property": "orbital make-up of the electronic states", "method": {"name": "r²SCAN, with Löwdin's projections of the states", "program": "our DFT code", "known_error": "In our tests on 61 crystals, our DFT code and VASP agreed within 0.05 eV on a centre and 1 point on a share nine times in ten, but another choice of orbitals often changes a share by 10 to 60% of itself, and typically moves a centre by 0.1 eV, or by 0.3 for an early metal's d and 0.7 for a metal's p."}, "notes": ["Our DFT code projects the states on free atoms' orbitals, made orthogonal by Löwdin's method, and our own script averages over energy, so counts and shares are approximate.", "A shell's centre is the mean energy of the middle 80% of its filled states, over all its element's atoms, and its marks are the means around their 10% and 90% points. Its count includes its share of the bonds, so a formally empty shell has one too.", "What a shell has below the lowest energy that is counted, as in the 2s bands of N, O and F, is left out, so its count can be short.", "Energies are from the valence-band top, and states are counted down to −12 eV, or −17 for Ba 5p and As 4s. A shell may have gaps between its marks, so its centre is a mean and needn't be a level. Weight in a distant band can pull a mark far out, and the centre too.", "The shares of the highest filled and the lowest empty state are means over any states that are degenerate with them. Those within 0.3 eV can differ, since a flatter band nearby can outweigh that state.", "The rest of the states lies in shells that aren't named, such as most elements' outer s, or in no orbital, as between the atoms. Most metals' empty p shells aren't projected on, so their neighbours' counts and shares take in part of that weight.", "The empty d shell of Ba is projected on for the shares, and not for the counts.", "The d shell of Ba is wide enough to take in part of the neighbours' states, so its weight in the filled states can be too high.", "These states are calculated without spin–orbit coupling, which would split Ba 5p.", "The remaining notes are on the crystal's structure and ground state.", "r²SCAN can choose the wrong magnetic order, or give one to a crystal that really has none."], "caution": "The crystal's structure or ground state is in some doubt; see the notes after the results.", "values": {"filled_shells": {"Ba 5p": {"electrons_per_atom": 6.0, "centre_eV": -13.14, "lower_mark_eV": -13.4, "upper_mark_eV": -12.1}, "Mn 3d": {"electrons_per_atom": 5.5, "centre_eV": -2.9, "lower_mark_eV": -3.9, "upper_mark_eV": -1.0}, "As 4s": {"electrons_per_atom": 1.7, "centre_eV": -10.43, "lower_mark_eV": -11.1, "upper_mark_eV": -7.8}, "As 4p": {"electrons_per_atom": 4.6, "centre_eV": -2.27, "lower_mark_eV": -4.1, "upper_mark_eV": -0.5}, "F 2p": {"electrons_per_atom": 5.7, "centre_eV": -5.68, "lower_mark_eV": -6.0, "upper_mark_eV": -5.3}}, "shares_within_0.3_eV_of_the_valence_band_top_percent": {"As 4p": 50, "Mn 3d": 39, "Ba 5d": 6, "F 2p": 1, "the rest": 4}, "shares_within_0.3_eV_of_the_conduction_band_bottom_percent": {"Mn 3d": 68, "Ba 5d": 16, "As 4p": 2, "F 2p": 1, "the rest": 14}, "shares_of_the_highest_filled_state_percent": {"As 4p": 51, "Mn 3d": 41, "Ba 5d": 4, "the rest": 3}, "shares_of_the_lowest_empty_state_percent": {"Mn 3d": 68, "Ba 5d": 14, "F 2p": 2, "the rest": 16}}, "structure": {"origin_choice": 2, "cell": {"a": 4.267, "c": 9.604}, "sites": [["Ba", "2c", 0.25, 0.25, 0.3391], ["Mn", "2a", 0.75, 0.25, 0], ["As", "2c", 0.25, 0.25, 0.8492], ["F", "2b", 0.75, 0.25, 0.5]], "relaxed_in": "r²SCAN", "starting_structure": "a calculated one from the Open Quantum Materials Database"}, "ground_state": {"method": "r²SCAN", "program": "our DFT code", "energy_above_hull_meV_per_atom": 0, "magnetic_order": "antiferromagnetic"}, "notes_on_the_results": {"notes": ["The highest energy at which Ba 5p holds most of the states is −12.82 eV, and the next band begins 1.65 eV above that.", "The remaining notes are on the crystal's structure and ground state.", "Without a U, the gap in r²SCAN of a compound with moments on an open d shell can be several times too narrow."]}, "run_times": {"this_property": ["Our DFT code, r²SCAN single point with density of states, 2 runs (8 atoms, 108 k-points, 1,014-point k-mesh for the density of states, spin-polarised): 20 to 42 s each on 16 vCPUs (AMD EPYC).", "Of these, the runs added for the analysis of the shells used 11 vCPU-minutes.", "Of these, the runs added for the analysis of the band edges used 5.3 vCPU-minutes."]}}